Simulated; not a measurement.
{"formula": "ZrMo2O8", "space_group": "P-3m1", "property": "band gap under pressure", "method": {"name": "r²SCAN, from cells of slightly less and more volume with the shape and atoms relaxed, at 0 K", "program": "dft", "known_error": "In our tests of r²SCAN on nine mostly stiff crystals without moments, the gap's dE/d ln V was on average 1.0 eV from the measured one and its dE/dP 7 meV per GPa, though a soft crystal's error per GPa can be many times that."}, "notes": ["The remaining notes are on the crystal's structure and ground state.", "A real form can lie above another if it is made at high pressure or temperature. DFT can also misrank two forms, as r²SCAN puts rutile above anatase, and hcp Co above bcc.", "In a wide-gap oxide of Ti, V, Nb, Ta, Mo or W, the gap in r²SCAN is typically 0 to 15% below the measured edge of absorption, by our tests."], "caution": "Some of these results are doubtful; see the notes after them.", "values": {"gap_slope_with_pressure_meV_per_GPa": null, "gap_slope_with_log_volume_eV": null, "least_direct_gap_slope_with_log_volume_eV": null, "hydrostatic_bulk_modulus_GPa": null}, "structure": {"cell": {"a": 5.878, "c": 6.153}, "sites": [["Zr", "1a", 0, 0, 0], ["Mo", "2d", "1/3", "2/3", 0.2897], ["O", "2d", "1/3", "2/3", 0.5659], ["O", "6i", 0.1678, 0.8322, 0.1929]], "relaxed_in": "r²SCAN", "starting_structure": "a calculated one from the Open Quantum Materials Database"}, "ground_state": {"method": "r²SCAN", "program": "dft", "energy_above_hull_meV_per_atom": 6, "band_gap_eV": 3.62, "magnetic_order": "none"}, "notes_on_the_results": {"notes": ["With 2% less and more volume (steps of 0.02 in ln V), and the shape and atoms relaxed, the pressure changes by +0.33 and −0.31 GPa, which is a bulk modulus of 16.0 GPa. Each 1% of volume changes a by 0.00% and c by 1.00%. Since layers, chains and molecules are too easily squeezed without dispersion forces, that modulus can't be trusted, and nor can a slope per GPa, so neither counts as a result.", "The r²SCAN gap changes by +6 meV when squeezed and by −15 meV when stretched. Those make no single slope. The squeezed side alone gives a dE/d ln V of −0.29 eV and the stretched side −0.75, and neither counts as a result.", "The least direct gap changes by +1 meV when squeezed and by −9 meV when stretched. Those make no single slope. The squeezed side alone gives a dE/d ln V of −0.04 eV and the stretched side −0.46, and neither counts as a result.", "The remaining notes are on the crystal's structure and ground state.", "The crystal's relaxation began in space group C2/m with 11 atoms in the primitive cell, and ended within 0.03 Å of the higher symmetry of space group P-3m1.", "The crystal lies 6 meV per atom above another structure of this formula, a measured one (COD 1540280) in space group C2/c."]}, "run_times": {"this_property": ["r²SCAN relaxation in a fixed cell, 7 runs (11 atoms, 240 k-points): from 7 s (1 step) to 27 s (7 steps) on 16 vCPUs, summing to 2.1 min.", "r²SCAN single point with band energies, 3 runs (11 atoms): from 17 s (50 k-points, bands at 58 k-points) to 19 s (50 k-points, bands at 85 k-points) on 4 vCPUs (Intel Xeon), summing to 53 s.", "Together these used 37 vCPU-minutes."]}}